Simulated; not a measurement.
{"material": "amorphous Si₂₁In₁₁Te₆₈", "nominal_atomic_percent": {"In": 11.0, "Si": 21.0, "Te": 68.0}, "how_its_cells_were_made": "A learned potential (a NEP) cooled 6 melts of about 100 atoms (starting temperature 1200 K) at 0.7 K/ps, under 0.3 GPa, and another, PET-MAD, annealed them. VASP, in r²SCAN+rVV10 without spin, then relaxed each glass's atoms and volume at 0 K. The melts were cooled under a load, which was chosen to bring six trial glasses near their measured densities. So fast a quench leaves more disorder than a real glass has, and the composition may really crystallise or unmix.", "cell": "Number 1 of 6. One cell's values scatter about the glass's.", "atoms_in_the_cell": {"In": 10, "Si": 21, "Te": 67}, "structure": {"method": "A learned potential's quench, last relaxed in r²SCAN+rVV10 by our DFT code.", "cubic_cell_side_angstrom": 15.168, "positions_angstrom": {"In": [[10.07, 3.11, 10.18], [10.16, 6.72, 8.14], [3.99, 0.88, 0.57], [13.25, 7.01, 3.95], [2.32, 9.86, 0.15], [9.71, 15.13, 6.45], [1.35, 6.72, 5.92], [0.0, 14.54, 1.33], [6.97, 8.71, 14.62], [2.12, 7.53, 11.5]], "Si": [[3.8, 4.19, 11.54], [12.3, 11.44, 11.44], [6.22, 3.57, 14.23], [13.38, 11.57, 15.07], [1.51, 0.78, 6.54], [4.34, 1.26, 9.12], [2.7, 13.52, 3.9], [12.46, 10.29, 8.36], [7.33, 7.49, 5.5], [10.21, 7.97, 2.1], [11.84, 13.22, 0.7], [14.82, 3.81, 5.08], [5.1, 11.72, 12.35], [3.08, 12.74, 7.64], [6.77, 10.76, 11.02], [12.97, 2.65, 11.96], [3.24, 10.97, 9.21], [4.44, 1.91, 11.41], [9.43, 14.36, 3.26], [9.28, 6.36, 4.84], [5.11, 8.04, 3.05]], "Te": [[2.25, 2.48, 8.28], [9.16, 9.81, 0.88], [2.71, 11.72, 11.54], [13.89, 10.05, 1.91], [14.49, 1.35, 5.42], [0.22, 13.04, 3.69], [5.0, 10.84, 14.71], [4.84, 7.83, 11.84], [12.73, 7.83, 7.77], [8.43, 14.82, 0.92], [12.91, 4.32, 3.58], [3.4, 0.57, 4.91], [10.5, 10.55, 9.91], [10.33, 1.39, 4.12], [15.1, 1.46, 12.6], [5.55, 5.61, 10.36], [6.82, 9.56, 4.17], [6.11, 2.78, 8.03], [10.78, 8.48, 4.59], [9.93, 3.29, 14.9], [14.31, 11.03, 9.96], [12.34, 11.79, 6.35], [9.19, 5.66, 2.43], [3.9, 4.47, 14.03], [10.12, 5.92, 10.89], [9.75, 12.99, 14.46], [5.28, 6.11, 4.81], [1.73, 8.9, 8.85], [0.82, 13.79, 7.66], [12.23, 9.99, 13.47], [8.33, 1.28, 8.8], [14.88, 4.9, 7.31], [6.22, 13.96, 12.48], [13.11, 4.89, 13.16], [1.29, 5.98, 1.48], [1.53, 1.77, 1.76], [12.62, 7.65, 1.15], [10.63, 1.69, 12.72], [7.89, 13.51, 5.09], [12.87, 6.34, 10.72], [4.14, 13.48, 1.85], [12.7, 2.44, 9.47], [3.66, 7.58, 7.14], [3.58, 11.66, 5.42], [9.96, 4.54, 6.39], [8.2, 8.97, 12.08], [12.31, 13.8, 12.29], [3.29, 0.28, 13.04], [14.67, 14.48, 10.9], [0.29, 3.65, 0.07], [8.28, 12.79, 10.86], [11.18, 12.53, 3.03], [1.89, 4.64, 3.96], [14.96, 8.84, 5.05], [8.19, 5.2, 14.0], [1.47, 4.88, 10.89], [6.84, 2.16, 12.2], [0.75, 8.0, 13.94], [11.94, 14.09, 7.85], [5.49, 6.85, 0.89], [0.6, 12.41, 14.57], [2.75, 9.0, 2.89], [5.03, 14.06, 8.62], [7.75, 8.04, 7.91], [5.65, 10.47, 8.73], [6.2, 2.45, 1.31], [12.66, 0.42, 0.76]]}}, "density": {"method": "The volume that VASP's r²SCAN+rVV10 gave after the learned potential's quench.", "known_error": "It was about 4% under the measured density in 32 chalcogenide glasses and films.", "g_per_cm3": 4.9}, "thermal_conductivity": {"method": "Calculated by the harmonic theory of Allen and Feldman, in r²SCAN+rVV10 without spin, by our plane-wave PAW DFT code. That relaxed the cell's atoms again at its volume, to 0.003 eV/Å, and found its force constants by perturbation theory, at 300 eV and Γ. They were interpolated to 4×4×4 wavevectors, with the long-ranged forces of the Born charges. A mode's diffusivity sums its couplings to the others by the heat flux, and we gave that sum's delta function a Gaussian's standard deviation of 0.32 meV, which is four spacings of the lower half of the modes. The modes have Bose–Einstein statistics, and the structure is frozen at every temperature. Anharmonicity, the long free paths of sound waves, any electrons' heat and a film's interfaces are left out.", "known_error": "It usually reads low, and it failed its check on changes. For about 35 chalcogenide glasses and films at room temperature, it gave a median of about 0.75 of the measured value, and 0.6 to 1.15 for eight in ten. Most bulk selenides read about 0.7, as did Ge₂Sb₂Te₅, the best-measured film, while one laboratory's films and two Te-rich glasses mostly read high. It followed the changes among bulk Ge–Ga–Se glasses, but among like tellurides it did worse than assuming none. Other temperatures are unchecked, and many such glasses soften or crystallise below 600 K.", "at_300_k_w_per_m_k": 0.117, "along_x_y_and_z_at_300_k_w_per_m_k": [0.105, 0.113, 0.133], "by_temperature_w_per_m_k": {"100 K": 0.109, "150 K": 0.113, "200 K": 0.115, "250 K": 0.116, "300 K": 0.117, "400 K": 0.117, "500 K": 0.118, "600 K": 0.118}}, "dielectric_response": {"method": "Perturbation theory in r²SCAN+rVV10 by our DFT code, on one shifted k-point, with the ions' part from the harmonic modes at Γ. One soft mode can dominate that part in a cell.", "known_error": "These weren't checked against measurements, and defect levels in a quenched cell's gap can inflate them. In 99 chalcogenide cells the electronic constant was a median 6% above that of a method in VASP, and the static one 9%. In this cell, the program warned that the k-points may be too few for this response.", "electronic_dielectric_constant": 10.6, "static_dielectric_constant": 16.7, "mean_born_charges_e": {"In": 2.67, "Si": 1.85, "Te": -0.98}}, "run_times": ["r²SCAN+rVV10 relaxation, perturbation theory with a field and Allen–Feldman sums in our DFT code (98 atoms): 841 s on 16 vCPUs (AMD EPYC)."]}